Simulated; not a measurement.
{"material": "amorphous Ta₆₅Zr₂₉La₆ oxide", "family": "amorphous high-κ oxides", "design": {"base": "Ta", "second": "Zr", "second_percent": 29, "third": "La", "third_percent": 6, "fourth": null, "fourth_percent": 0, "nitrogen": 0}, "nominal_atomic_percent": {"La": 1.82, "O": 69.65, "Ta": 19.73, "Zr": 8.8}, "method": "One cell of this glass, which learned potentials quenched from the melt and DFT then relaxed. One cell's values scatter about the glass's. Springs kept the hot anions from pairing. So fast a quench leaves more disorder than a real glass has, and the composition may really crystallise or unmix. VASP then calculated the cells in r²SCAN+rVV10 at one k-point, without spin. A cell counts as relaxed if no force is over 0.15 eV/Å. A learned potential proposes how the ions follow a strain or a field, and directions in which it slides are pinned. That can leave one cell's modulus a fifth too high. The moduli are Voigt's averages, an upper bound. Neighbours are counted within 1.32 times the cation's usual distance to its three nearest anions, and their means are over the cations. The mean bond length averages each kind of bond's median. The formation energy is from the elements' crystals and molecules, whose runs had their own cutoff and k-meshes, with no correction. The electrons' responses are plain r²SCAN's. The spectrum is of independent electrons on a finer mesh, with the empty bands raised by HSE06's shift. Tauc's line is fitted where α is 30,000 to 200,000 per cm, and no gap is given where it ends well below the cells' lowest transitions. The index is at 633 nm, from ε∞ in a finite field, with that spectrum's dispersion.", "check_against_measurements": {"summary": "Against measurements on dense films and bulk glasses of oxides and oxynitrides, this method's mean error, and its root-mean-square error in a change, were: density 1% low and 5% (45 cases); Young's modulus 18% low and 21% (29 cases); index 1% high and 3% (34 cases); dielectric constant κ 3% low and 37% (76 cases); Tauc gap 13% low and 23% (31 cases, and 1 with no value). Over amorphous materials of all sorts, they were 1% high and 2% for 50 bond lengths, and 1% high and 13% for 53 coordination numbers. No formation energy or thermal conductivity was compared.", "properties": {"density": {"bar": "met", "least_change_taken_as_resolved": "12%"}, "Young's modulus": {"bar": "missed, with an error in a change of 21% (23% among films), against a bar of 11% and 64% for predicting no change", "least_change_taken_as_resolved": "26%"}, "refractive index": {"bar": "missed, with an error in a change of 4.1% among films, against a bar of 3.5% and 19% for predicting no change", "least_change_taken_as_resolved": "7%"}, "dielectric constant κ": {"bar": "missed, with an error in a change of 37% (45% among films), against a bar of 15% and 90% for predicting no change", "least_change_taken_as_resolved": "57%"}, "Tauc gap": {"bar": "missed, with an error in a change of 23%, against a bar of 9% and 39% for predicting no change", "least_change_taken_as_resolved": "26%"}, "mean bond length": {"bar": "missed, with an error in a change of 2.7% among films, against a bar of 2% and 22% for predicting no change", "least_change_taken_as_resolved": "4%"}, "mean coordination number": {"bar": "missed, with an error in a change of 13% (15% among films), against a bar of 10% and 69% for predicting no change", "least_change_taken_as_resolved": "17%"}}}, "atoms_in_the_cell": {"La": 2, "O": 71, "Ta": 20, "Zr": 9}, "density_g_per_cm3": 7.108, "youngs_modulus_gpa": 108.562, "mean_coordination": 6.194, "mean_bond_length_angstrom": 2.064, "formation_energy_ev_per_atom": -3.252, "static_dielectric_constant": 19.234, "refractive_index": 2.133, "tauc_gap_ev": 4.787, "bulk_modulus_gpa": 95.573, "shear_modulus_gpa": 41.414, "electronic_dielectric_constant": 4.373, "hse06_gap_between_levels_at_gamma_ev": 4.852, "failures": [], "structure_from_the_learned_potential": {"cubic_cell_side_angstrom": 11.143, "positions_angstrom": {"La": [[5.295, 9.599, 6.07], [8.776, 4.352, 3.309]], "O": [[5.191, 5.11, 6.877], [9.89, 2.627, 10.292], [3.021, 9.73, 5.02], [7.432, 0.146, 3.639], [4.753, 5.284, 3.13], [7.419, 6.497, 3.721], [10.475, 5.234, 9.022], [1.633, 6.838, 4.752], [8.136, 4.938, 9.692], [5.518, 7.49, 4.884], [8.674, 2.468, 5.176], [0.894, 1.132, 8.748], [5.96, 0.005, 0.626], [3.803, 7.854, 6.817], [1.577, 4.016, 10.065], [0.233, 3.264, 3.686], [1.826, 5.404, 2.452], [0.058, 0.582, 0.892], [1.797, 0.815, 5.755], [1.459, 7.331, 7.807], [0.562, 4.984, 6.987], [9.383, 2.433, 2.073], [10.84, 8.888, 8.747], [10.557, 6.249, 3.36], [2.906, 9.024, 11.072], [8.792, 3.403, 7.633], [6.034, 6.642, 1.13], [7.739, 5.145, 6.148], [2.659, 4.309, 5.3], [3.149, 2.169, 3.758], [8.907, 7.292, 9.972], [4.189, 0.398, 7.252], [1.387, 0.174, 3.004], [6.026, 9.083, 2.801], [10.193, 0.576, 3.929], [4.716, 1.368, 9.847], [8.452, 5.281, 1.016], [0.14, 5.278, 0.686], [5.832, 8.722, 10.692], [5.439, 1.85, 2.195], [2.915, 2.532, 7.767], [10.056, 4.77, 5.333], [5.994, 10.211, 8.489], [8.464, 9.544, 9.031], [6.336, 7.432, 7.326], [3.997, 7.762, 1.964], [9.15, 6.948, 6.934], [2.524, 0.834, 0.037], [6.704, 3.564, 4.116], [0.03, 9.032, 6.001], [9.282, 10.986, 6.56], [1.08, 2.854, 1.271], [5.408, 6.196, 9.773], [1.047, 6.894, 10.129], [3.761, 11.009, 2.035], [6.629, 3.223, 10.997], [4.91, 2.85, 5.672], [4.884, 0.12, 4.286], [7.342, 0.877, 9.528], [1.187, 8.544, 2.202], [0.524, 9.539, 10.816], [3.694, 3.208, 0.927], [7.897, 8.797, 5.643], [8.515, 9.918, 0.298], [3.118, 5.24, 8.12], [3.546, 7.675, 9.313], [3.3, 5.863, 0.21], [10.222, 7.509, 0.782], [2.173, 9.94, 8.069], [6.81, 0.993, 6.49], [6.254, 2.897, 8.162]], "Ta": [[5.865, 10.9, 2.641], [9.689, 5.787, 10.818], [5.466, 7.027, 2.965], [9.609, 5.073, 7.126], [4.729, 6.667, 7.962], [4.352, 7.541, 0.052], [2.257, 0.695, 7.531], [4.299, 1.368, 0.532], [0.486, 6.836, 2.02], [6.974, 10.146, 10.22], [10.983, 1.771, 2.57], [2.895, 0.365, 4.114], [8.695, 0.643, 5.001], [9.784, 8.921, 10.434], [1.709, 8.616, 9.425], [1.287, 5.592, 8.702], [2.179, 4.423, 0.771], [7.318, 7.009, 5.591], [5.784, 1.003, 8.191], [3.687, 3.872, 6.719]], "Zr": [[1.737, 10.319, 1.212], [0.57, 1.947, 10.568], [1.869, 8.315, 5.945], [8.068, 2.817, 9.557], [4.837, 3.285, 3.505], [0.839, 5.004, 4.648], [9.569, 9.058, 7.082], [6.98, 3.191, 6.177], [6.65, 5.14, 11.014]]}}, "structure_relaxed_by_dft": {"cubic_cell_side_angstrom": 11.1, "positions_angstrom": {"La": [[5.3, 9.563, 6.027], [8.763, 4.308, 3.282]], "O": [[5.212, 5.061, 6.839], [9.866, 2.731, 10.283], [3.007, 9.682, 4.976], [7.426, 0.132, 3.64], [4.704, 5.282, 3.136], [7.416, 6.492, 3.707], [10.432, 5.264, 8.973], [1.557, 6.831, 4.676], [8.082, 4.917, 9.641], [5.526, 7.443, 4.882], [8.618, 2.471, 5.147], [0.841, 1.085, 8.705], [5.936, 0.013, 0.609], [3.796, 7.811, 6.765], [1.568, 3.974, 10.027], [0.185, 3.253, 3.647], [1.821, 5.36, 2.484], [0.026, 0.581, 0.864], [1.762, 0.808, 5.709], [1.456, 7.26, 7.754], [0.576, 4.885, 6.972], [9.307, 2.378, 2.047], [10.796, 8.77, 8.726], [10.461, 6.237, 3.336], [2.904, 8.985, 11.018], [8.767, 3.382, 7.597], [6.001, 6.622, 1.129], [7.72, 5.148, 6.147], [2.686, 4.318, 5.27], [3.101, 2.169, 3.75], [8.821, 7.257, 9.983], [4.149, 0.377, 7.212], [1.357, 0.19, 2.971], [5.991, 9.049, 2.81], [10.136, 0.571, 3.964], [4.701, 1.365, 9.786], [8.415, 5.233, 1.012], [0.165, 5.261, 0.715], [5.815, 8.69, 10.655], [5.426, 1.835, 2.201], [2.865, 2.513, 7.748], [10.028, 4.767, 5.305], [5.975, 10.161, 8.441], [8.459, 9.517, 9.008], [6.348, 7.41, 7.293], [3.958, 7.746, 1.965], [9.14, 6.946, 6.87], [2.523, 0.854, 0.021], [6.648, 3.62, 4.105], [0.044, 9.034, 5.975], [9.305, 11.008, 6.642], [1.09, 2.817, 1.284], [5.395, 6.181, 9.729], [1.083, 6.84, 10.099], [3.741, 10.977, 2.035], [6.578, 3.183, 10.948], [4.881, 2.791, 5.647], [4.868, 0.141, 4.273], [7.321, 0.872, 9.462], [1.171, 8.56, 2.197], [0.535, 9.521, 10.749], [3.701, 3.212, 0.96], [7.887, 8.846, 5.62], [8.477, 9.887, 0.322], [3.146, 5.21, 8.096], [3.547, 7.648, 9.255], [3.289, 5.835, 0.217], [10.232, 7.461, 0.758], [2.14, 9.868, 7.991], [6.8, 0.966, 6.436], [6.209, 2.886, 8.114]], "Ta": [[5.868, 10.88, 2.641], [9.654, 5.75, 10.78], [5.435, 7.02, 2.963], [9.58, 5.054, 7.1], [4.737, 6.633, 7.914], [4.327, 7.506, 0.048], [2.218, 0.676, 7.485], [4.301, 1.38, 0.523], [0.511, 6.821, 2.065], [6.951, 10.109, 10.183], [10.911, 1.721, 2.568], [2.88, 0.352, 4.079], [8.638, 0.634, 5.064], [9.751, 8.88, 10.426], [1.706, 8.561, 9.379], [1.307, 5.533, 8.67], [2.153, 4.393, 0.793], [7.353, 7.016, 5.563], [5.749, 0.997, 8.138], [3.689, 3.836, 6.704]], "Zr": [[1.733, 10.29, 1.191], [0.563, 1.946, 10.511], [1.861, 8.279, 5.917], [8.041, 2.805, 9.516], [4.782, 3.288, 3.493], [0.852, 4.957, 4.63], [9.547, 9.058, 7.073], [6.938, 3.219, 6.136], [6.607, 5.114, 10.976]]}}, "run_times": ["melt and quench on the learned potential PET-MAD-S 1.6 (with VASP's single points, to correct its pressure), 6 runs (102 to 103 atoms): 4,462 to 7,096 s each on 4 vCPUs (AMD EPYC, Intel Xeon).", "r²SCAN+rVV10 relaxation in VASP, 6 runs (102 to 103 atoms): 662 to 1,986 s each on 16 vCPUs (AMD EPYC, Intel Xeon).", "r²SCAN response to a field in VASP, 4 runs (102 atoms): 2,034 to 2,874 s each on 16 vCPUs (AMD EPYC, Intel Xeon).", "r²SCAN+rVV10 force constants in VASP, 4 runs (102 atoms): 489 to 1,065 s each on 16 vCPUs (AMD EPYC, Intel Xeon).", "r²SCAN+rVV10 elastic constants in VASP, 6 runs (102 to 103 atoms): 600 to 1,376 s each on 16 vCPUs (AMD EPYC).", "HSE06 levels in VASP, 4 runs (102 atoms): 270 to 503 s each on 16 vCPUs (AMD EPYC, Intel Xeon).", "r²SCAN optical spectrum in VASP, 4 runs (102 atoms): 580 to 1,138 s each on 16 vCPUs (AMD EPYC, Intel Xeon).", "r²SCAN response to a field in VASP (again, by damped steps, as the Born charges had missed their sum rule) (102 atoms): 2,576 s on 16 vCPUs (AMD EPYC)."]}